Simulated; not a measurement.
{"material": "amorphous P₀.₇Ta₀.₃O₂.₅ on GaN", "family": "amorphous insulators on GaN and silicon carbide", "design": {"channel": "GaN", "host": "P", "guest": "Ta", "share": 0.3, "nitrogen": 0}, "what": "one periodic stack of amorphous P₀.₇Ta₀.₃O₂.₅ and GaN(0001), with two interfaces", "formula": "Ga120Ta9H18N120O84P21", "method": "Quenched from the melt with the learned potential PET-MAD, and partly relaxed in r²SCAN with the channel's inner planes held. The barriers use this stack's line-up, HSE06 edges for the channel, and dielectric-dependent PBE0 edges for the vibrating glass. The channel is two mirrored halves, whose backs are capped with hydrogen and face each other across a gap.", "check_against_measurements": {"summary": "Barriers for holes were compared with 18 photoemission values from three groups, mostly of simple oxides on GaN. A change of insulator within one group's values was 0.63 eV off, against 1.03 eV for predicting no change, but among the metal oxides alone it was hardly better than predicting no change. Barriers for electrons failed the same check (1.6 eV off, no better than no change), and oxynitrides, the interface's own dipole and the other properties are unchecked.", "properties": {"barrier for holes": {"bar": "missed, with an error in a change of 0.63 eV, where 0.5 was allowed and predicting no change gives 1.03", "least_change_taken_as_resolved": "0.65 eV"}}, "failed": {"barrier for electrons": "an error in a change of 1.63 eV, against a bar of 0.50 and 1.60 for predicting no change"}}, "known_limit": "Against 12 measured cases on GaN and SiC, ten of this method's conduction edges were within about 0.8 eV, as often high as low. MgO's was about 3 eV too low, and that of an oxide of Al and Ti 1.5 eV too high. So a change in the barrier for electrons between insulators was no better than predicting none.", "caveats": ["By our own rule, a cell is partly crystallised if its cations' strongest Bragg peak is over half a perfect crystal's. Glassy ones have 0.15 to 0.4 of it, and some lie between.", "The hybrid's gaps of these glasses can miss those of real films by about 2 eV either way. Silica's is 9.9 eV against a measured 8.9 (Afanas'ev and Stesmans, 2000), and MgO's barriers on GaN are 2.3 eV for holes and 0.1 for electrons, against a measured 1.2 and 2.8 (Supardan and colleagues, 2019)."], "quench_ps": 14.1, "partly_crystallised": false, "strongest_bragg_peak_of_the_cations": 0.24, "barriers_ev": {"electrons": 3.384, "holes": 0.158}, "r2scan_gap_at_one_k_point_ev": 0.67, "largest_force_left_ev_angstrom": 0.044, "structure_from_learned_potential": {"lattice_angstrom": [[9.567, 5.524, 0.0], [-9.567, 5.524, 0.0], [0.0, 0.0, 46.022]], "sites_fractional": [["Ga", 0.9935, 0.495, 0.6081], ["Ga", 0.162, 0.8376, 0.6084], ["Ga", 0.015, 0.0051, 0.6079], ["Ga", 0.163, 0.3281, 0.6101], ["Ga", 0.3367, 0.675, 0.6085], ["Ga", 0.3391, 0.1678, 0.6074], ["Ga", 0.5011, 0.5021, 0.6124], ["Ga", 0.6733, 0.8393, 0.6097], ["Ga", 0.5044, 0.0032, 0.6102], ["Ga", 0.6664, 0.3318, 0.608], ["Ga", 0.8332, 0.6651, 0.6074], ["Ga", 0.8328, 0.1634, 0.6091], ["N", 0.1623, 0.6668, 0.5962], ["N", 0.3351, 0.9977, 0.5956], ["N", 0.1767, 0.1715, 0.5939], ["N", 0.3317, 0.5005, 0.5985], ["N", 0.5067, 0.8388, 0.5953], ["N", 0.5006, 0.3381, 0.5957], ["N", 0.6656, 0.6675, 0.5971], ["N", 0.8441, 0.002, 0.5958], ["N", 0.6691, 0.1673, 0.5947], ["N", 0.8291, 0.4977, 0.594], ["N", 0.9958, 0.8307, 0.5935], ["N", 0.0001, 0.332, 0.5963], ["Ga", 0.1659, 0.6667, 0.5532], ["Ga", 0.334, 0.9995, 0.5529], ["Ga", 0.1679, 0.1672, 0.5522], ["Ga", 0.3334, 0.4996, 0.5541], ["Ga", 0.5015, 0.8349, 0.5531], ["Ga", 0.5002, 0.3346, 0.5531], ["Ga", 0.6661, 0.6667, 0.5537], ["Ga", 0.8348, 0.0001, 0.5532], ["Ga", 0.6668, 0.1666, 0.5528], ["Ga", 0.8324, 0.4994, 0.5522], ["Ga", 0.9995, 0.8331, 0.5519], ["Ga", 0.9999, 0.3328, 0.5532], ["N", 0.0, 0.5, 0.5393], ["N", 0.1667, 0.8333, 0.5393], ["N", 0.0, 0.0, 0.5393], ["N", 0.1667, 0.3333, 0.5393], ["N", 0.3333, 0.6667, 0.5393], ["N", 0.3333, 0.1667, 0.5393], ["N", 0.5, 0.5, 0.5393], ["N", 0.6667, 0.8333, 0.5393], ["N", 0.5, 0.0, 0.5393], ["N", 0.6667, 0.3333, 0.5393], ["N", 0.8333, 0.6667, 0.5393], ["N", 0.8333, 0.1667, 0.5393], ["Ga", 0.0, 0.5, 0.4968], ["Ga", 0.1667, 0.8333, 0.4968], ["Ga", 0.0, 0.0, 0.4968], ["Ga", 0.1667, 0.3333, 0.4968], ["Ga", 0.3333, 0.6667, 0.4968], ["Ga", 0.3333, 0.1667, 0.4968], ["Ga", 0.5, 0.5, 0.4968], ["Ga", 0.6667, 0.8333, 0.4968], ["Ga", 0.5, 0.0, 0.4968], ["Ga", 0.6667, 0.3333, 0.4968], ["Ga", 0.8333, 0.6667, 0.4968], ["Ga", 0.8333, 0.1667, 0.4968], ["N", 0.1667, 0.6667, 0.4829], ["N", 0.3333, 1.0, 0.4829], ["N", 0.1667, 0.1667, 0.4829], ["N", 0.3333, 0.5, 0.4829], ["N", 0.5, 0.8333, 0.4829], ["N", 0.5, 0.3333, 0.4829], ["N", 0.6667, 0.6667, 0.4829], ["N", 0.8333, 1.0, 0.4829], ["N", 0.6667, 0.1667, 0.4829], ["N", 0.8333, 0.5, 0.4829], ["N", 0.0, 0.8333, 0.4829], ["N", 1.0, 0.3333, 0.4829], ["Ga", 0.1667, 0.6667, 0.4404], ["Ga", 0.3333, 1.0, 0.4404], ["Ga", 0.1667, 0.1667, 0.4404], ["Ga", 0.3333, 0.5, 0.4404], ["Ga", 0.5, 0.8333, 0.4404], ["Ga", 0.5, 0.3333, 0.4404], ["Ga", 0.6667, 0.6667, 0.4404], ["Ga", 0.8333, 1.0, 0.4404], ["Ga", 0.6667, 0.1667, 0.4404], ["Ga", 0.8333, 0.5, 0.4404], ["Ga", 0.0, 0.8333, 0.4404], ["Ga", 1.0, 0.3333, 0.4404], ["N", 0.0, 0.5, 0.4264], ["N", 0.1667, 0.8333, 0.4264], ["N", 0.0, 0.0, 0.4264], ["N", 0.1667, 0.3333, 0.4264], ["N", 0.3333, 0.6667, 0.4264], ["N", 0.3333, 0.1667, 0.4264], ["N", 0.5, 0.5, 0.4264], ["N", 0.6667, 0.8333, 0.4264], ["N", 0.5, 0.0, 0.4264], ["N", 0.6667, 0.3333, 0.4264], ["N", 0.8333, 0.6667, 0.4264], ["N", 0.8333, 0.1667, 0.4264], ["Ga", 0.0, 0.5, 0.3839], ["Ga", 0.1667, 0.8333, 0.3839], ["Ga", 0.0, 0.0, 0.3839], ["Ga", 0.1667, 0.3333, 0.3839], ["Ga", 0.3333, 0.6667, 0.3839], ["Ga", 0.3333, 0.1667, 0.3839], ["Ga", 0.5, 0.5, 0.3839], ["Ga", 0.6667, 0.8333, 0.3839], ["Ga", 0.5, 0.0, 0.3839], ["Ga", 0.6667, 0.3333, 0.3839], ["Ga", 0.8333, 0.6667, 0.3839], ["Ga", 0.8333, 0.1667, 0.3839], ["N", 0.1667, 0.6667, 0.37], ["N", 0.3333, 1.0, 0.37], ["N", 0.1667, 0.1667, 0.37], ["N", 0.3333, 0.5, 0.37], ["N", 0.5, 0.8333, 0.37], ["N", 0.5, 0.3333, 0.37], ["N", 0.6667, 0.6667, 0.37], ["N", 0.8333, 1.0, 0.37], ["N", 0.6667, 0.1667, 0.37], ["N", 0.8333, 0.5, 0.37], ["N", 0.0, 0.8333, 0.37], ["N", 1.0, 0.3333, 0.37], ["H", 0.3333, 1.0, 0.3478], ["H", 0.1667, 0.1667, 0.3478], ["H", 0.3333, 0.5, 0.3478], ["H", 0.5, 0.8333, 0.3478], ["H", 0.6667, 0.6667, 0.3478], ["H", 0.6667, 0.1667, 0.3478], ["H", 0.8333, 0.5, 0.3478], ["H", 0.0, 0.8333, 0.3478], ["H", 1.0, 0.3333, 0.3478], ["Ga", 0.0036, 0.5003, 0.9998], ["Ga", 0.1669, 0.836, 0.0014], ["Ga", 0.0037, 0.0039, 0.0033], ["Ga", 0.169, 0.3338, 0.0007], ["Ga", 0.3297, 0.6673, 0.9984], ["Ga", 0.3359, 0.1694, 0.9992], ["Ga", 0.4998, 0.5006, 0.9997], ["Ga", 0.6696, 0.8343, 0.9985], ["Ga", 0.5053, 0.0054, 0.9988], ["Ga", 0.6693, 0.3337, 0.0009], ["Ga", 0.8351, 0.6678, 0.9996], ["Ga", 0.8333, 0.167, 0.0007], ["N", 0.1668, 0.6694, 0.0142], ["N", 0.3374, 0.0037, 0.0129], ["N", 0.1714, 0.1692, 0.015], ["N", 0.3344, 0.5042, 0.0137], ["N", 0.5004, 0.834, 0.0114], ["N", 0.5028, 0.3353, 0.0137], ["N", 0.666, 0.6657, 0.0132], ["N", 0.833, 0.001, 0.0144], ["N", 0.6681, 0.1675, 0.0154], ["N", 0.8369, 0.5019, 0.0131], ["N", 0.0005, 0.8339, 0.015], ["N", 0.0019, 0.3324, 0.0138], ["Ga", 0.1669, 0.6669, 0.0564], ["Ga", 0.3346, 0.0012, 0.0559], ["Ga", 0.168, 0.1674, 0.0569], ["Ga", 0.3338, 0.5011, 0.0561], ["Ga", 0.5001, 0.8334, 0.0552], ["Ga", 0.5004, 0.3336, 0.0562], ["Ga", 0.6665, 0.6665, 0.0559], ["Ga", 0.8325, 0.0, 0.0566], ["Ga", 0.6667, 0.1665, 0.0569], ["Ga", 0.8341, 0.5005, 0.056], ["Ga", 0.9999, 0.8328, 0.0569], ["Ga", 0.0002, 0.3329, 0.0563], ["N", 0.0, 0.5, 0.0703], ["N", 0.1667, 0.8333, 0.0703], ["N", 0.0, 0.0, 0.0703], ["N", 0.1667, 0.3333, 0.0703], ["N", 0.3333, 0.6667, 0.0703], ["N", 0.3333, 0.1667, 0.0703], ["N", 0.5, 0.5, 0.0703], ["N", 0.6667, 0.8333, 0.0703], ["N", 0.5, 0.0, 0.0703], ["N", 0.6667, 0.3333, 0.0703], ["N", 0.8333, 0.6667, 0.0703], ["N", 0.8333, 0.1667, 0.0703], ["Ga", 0.0, 0.5, 0.1129], ["Ga", 0.1667, 0.8333, 0.1129], ["Ga", 0.0, 0.0, 0.1129], ["Ga", 0.1667, 0.3333, 0.1129], ["Ga", 0.3333, 0.6667, 0.1129], ["Ga", 0.3333, 0.1667, 0.1129], ["Ga", 0.5, 0.5, 0.1129], ["Ga", 0.6667, 0.8333, 0.1129], ["Ga", 0.5, 0.0, 0.1129], ["Ga", 0.6667, 0.3333, 0.1129], ["Ga", 0.8333, 0.6667, 0.1129], ["Ga", 0.8333, 0.1667, 0.1129], ["N", 0.1667, 0.6667, 0.1268], ["N", 0.3333, 1.0, 0.1268], ["N", 0.1667, 0.1667, 0.1268], ["N", 0.3333, 0.5, 0.1268], ["N", 0.5, 0.8333, 0.1268], ["N", 0.5, 0.3333, 0.1268], ["N", 0.6667, 0.6667, 0.1268], ["N", 0.8333, 1.0, 0.1268], ["N", 0.6667, 0.1667, 0.1268], ["N", 0.8333, 0.5, 0.1268], ["N", 0.0, 0.8333, 0.1268], ["N", 1.0, 0.3333, 0.1268], ["Ga", 0.1667, 0.6667, 0.1693], ["Ga", 0.3333, 1.0, 0.1693], ["Ga", 0.1667, 0.1667, 0.1693], ["Ga", 0.3333, 0.5, 0.1693], ["Ga", 0.5, 0.8333, 0.1693], ["Ga", 0.5, 0.3333, 0.1693], ["Ga", 0.6667, 0.6667, 0.1693], ["Ga", 0.8333, 1.0, 0.1693], ["Ga", 0.6667, 0.1667, 0.1693], ["Ga", 0.8333, 0.5, 0.1693], ["Ga", 0.0, 0.8333, 0.1693], ["Ga", 1.0, 0.3333, 0.1693], ["N", 0.0, 0.5, 0.1832], ["N", 0.1667, 0.8333, 0.1832], ["N", 0.0, 0.0, 0.1832], ["N", 0.1667, 0.3333, 0.1832], ["N", 0.3333, 0.6667, 0.1832], ["N", 0.3333, 0.1667, 0.1832], ["N", 0.5, 0.5, 0.1832], ["N", 0.6667, 0.8333, 0.1832], ["N", 0.5, 0.0, 0.1832], ["N", 0.6667, 0.3333, 0.1832], ["N", 0.8333, 0.6667, 0.1832], ["N", 0.8333, 0.1667, 0.1832], ["Ga", 0.0, 0.5, 0.2257], ["Ga", 0.1667, 0.8333, 0.2257], ["Ga", 0.0, 0.0, 0.2257], ["Ga", 0.1667, 0.3333, 0.2257], ["Ga", 0.3333, 0.6667, 0.2257], ["Ga", 0.3333, 0.1667, 0.2257], ["Ga", 0.5, 0.5, 0.2257], ["Ga", 0.6667, 0.8333, 0.2257], ["Ga", 0.5, 0.0, 0.2257], ["Ga", 0.6667, 0.3333, 0.2257], ["Ga", 0.8333, 0.6667, 0.2257], ["Ga", 0.8333, 0.1667, 0.2257], ["N", 0.1667, 0.6667, 0.2396], ["N", 0.3333, 1.0, 0.2396], ["N", 0.1667, 0.1667, 0.2396], ["N", 0.3333, 0.5, 0.2396], ["N", 0.5, 0.8333, 0.2396], ["N", 0.5, 0.3333, 0.2396], ["N", 0.6667, 0.6667, 0.2396], ["N", 0.8333, 1.0, 0.2396], ["N", 0.6667, 0.1667, 0.2396], ["N", 0.8333, 0.5, 0.2396], ["N", 0.0, 0.8333, 0.2396], ["N", 1.0, 0.3333, 0.2396], ["H", 0.3333, 1.0, 0.2618], ["H", 0.1667, 0.1667, 0.2618], ["H", 0.3333, 0.5, 0.2618], ["H", 0.5, 0.8333, 0.2618], ["H", 0.6667, 0.6667, 0.2618], ["H", 0.6667, 0.1667, 0.2618], ["H", 0.8333, 0.5, 0.2618], ["H", 0.0, 0.8333, 0.2618], ["H", 1.0, 0.3333, 0.2618], ["O", 0.3398, 0.2053, 0.959], ["Ta", 0.178, 0.8284, 0.8216], ["P", 0.2373, 0.6678, 0.6654], ["O", 0.0468, 0.2066, 0.8939], ["Ta", 0.2178, 0.4673, 0.7035], ["O", 0.7989, 0.0949, 0.8733], ["O", 0.6825, 0.3139, 0.9612], ["O", 0.6753, 0.0009, 0.6942], ["O", 0.922, 0.4658, 0.6468], ["O", 0.964, 0.0078, 0.8606], ["O", 0.7846, 0.4029, 0.7254], ["O", 0.6153, 0.3274, 0.8692], ["O", 0.3176, 0.4443, 0.7917], ["O", 0.6914, 0.1953, 0.9166], ["O", 0.2446, 0.4336, 0.7411], ["O", 0.0654, 0.2658, 0.6943], ["O", 0.5176, 0.5204, 0.6523], ["O", 0.2208, 0.1204, 0.8749], ["P", 0.3341, 0.3362, 0.9494], ["O", 0.627, 0.1408, 0.8348], ["O", 0.7076, 0.8386, 0.9595], ["O", 0.684, 0.8707, 0.6488], ["O", 0.8846, 0.0734, 0.8031], ["Ta", 0.8708, 0.8589, 0.9428], ["P", 0.9485, 0.5997, 0.662], ["O", 0.5203, 0.1951, 0.6957], ["O", 0.7377, 0.1862, 0.7861], ["P", 0.3019, 0.359, 0.7633], ["P", 0.567, 0.3902, 0.8449], ["O", 0.7846, 0.8234, 0.8282], ["O", 0.1262, 0.9597, 0.6389], ["P", 0.3498, 0.8901, 0.8851], ["O", 0.3458, 0.0288, 0.8094], ["O", 0.4871, 0.0309, 0.881], ["O", 0.2849, 0.9273, 0.9134], ["O", 0.5716, 0.6161, 0.7929], ["P", 0.7682, 0.9106, 0.803], ["O", 0.0337, 0.4902, 0.9608], ["Ta", 0.5304, 0.13, 0.7985], ["O", 0.8103, 0.8385, 0.7783], ["P", 0.68, 0.1812, 0.9497], ["O", 0.2589, 0.9401, 0.683], ["O", 0.5487, 0.2398, 0.763], ["O", 0.0285, 0.8445, 0.9179], ["P", 0.2211, 0.0273, 0.6665], ["O", 0.3296, 0.3396, 0.9156], ["Ta", 0.619, 0.4041, 0.7427], ["O", 0.357, 0.1596, 0.6507], ["P", 0.9143, 0.0726, 0.8856], ["O", 0.1918, 0.5153, 0.6567], ["O", 0.2207, 0.781, 0.7822], ["Ta", 0.0333, 0.4418, 0.8453], ["O", 0.4367, 0.3934, 0.8578], ["O", 0.0821, 0.1982, 0.6425], ["O", 0.8499, 0.6954, 0.9602], ["O", 0.6876, 0.5362, 0.8361], ["P", 0.8842, 0.2073, 0.7879], ["O", 0.5119, 0.053, 0.6491], ["O", 0.9636, 0.2471, 0.7607], ["O", 0.5815, 0.4768, 0.7018], ["O", 0.147, 0.0933, 0.6842], ["P", 0.9429, 0.5119, 0.724], ["O", 0.3954, 0.6911, 0.7797], ["P", 0.1471, 0.8285, 0.9301], ["O", 0.2008, 0.3296, 0.9611], ["O", 0.2402, 0.8778, 0.8617], ["O", 0.433, 0.6002, 0.6964], ["O", 0.1171, 0.6773, 0.9244], ["P", 0.1608, 0.5706, 0.9404], ["O", 0.6305, 0.8982, 0.8025], ["O", 0.0059, 0.6149, 0.7469], ["O", 0.474, 0.9538, 0.7746], ["P", 0.1192, 0.0748, 0.8487], ["O", 0.0278, 0.4511, 0.7103], ["O", 0.002, 0.0049, 0.9634], ["O", 0.2133, 0.2084, 0.7646], ["O", 0.5272, 0.3007, 0.8175], ["O", 0.2546, 0.6741, 0.6978], ["P", 0.7485, 0.0046, 0.668], ["O", 0.9688, 0.727, 0.8074], ["O", 0.9689, 0.3267, 0.8124], ["O", 0.2945, 0.6634, 0.9586], ["P", 0.5254, 0.1821, 0.6645], ["O", 0.6244, 0.3139, 0.6473], ["P", 0.0496, 0.1526, 0.6747], ["O", 0.11, 0.9676, 0.8277], ["O", 0.8513, 0.9549, 0.9078], ["O", 0.8069, 0.1708, 0.9607], ["O", 0.3178, 0.3656, 0.6858], ["O", 0.4499, 0.4136, 0.7504], ["Ta", 0.7833, 0.6761, 0.8029], ["O", 0.3633, 0.8214, 0.8225], ["O", 0.3646, 0.7672, 0.8884], ["O", 0.4667, 0.4703, 0.9594], ["Ta", 0.2528, 0.3205, 0.8767], ["O", 0.4076, 0.6149, 0.8329], ["O", 0.7972, 0.135, 0.6479], ["Ta", 0.6769, 0.187, 0.8733], ["O", 0.7287, 0.5409, 0.7686], ["O", 0.1788, 0.8668, 0.9618], ["P", 0.435, 0.5998, 0.8028], ["O", 0.1732, 0.4883, 0.9169], ["O", 0.8701, 0.3608, 0.8664], ["P", 0.4714, 0.492, 0.6848], ["O", 0.3546, 0.7639, 0.6448], ["O", 0.1145, 0.7014, 0.6555], ["O", 0.093, 0.623, 0.8354], ["O", 0.926, 0.5981, 0.6941], ["O", 0.1603, 0.2206, 0.8372], ["O", 0.1847, 0.4335, 0.8617], ["P", 0.3733, 0.8149, 0.7895], ["O", 0.9045, 0.0187, 0.6752], ["O", 0.8781, 0.6705, 0.6468], ["O", 0.5425, 0.049, 0.9591]]}, "structure_after_r2scan": {"lattice_angstrom": [[9.567, 5.524, 0.0], [-9.567, 5.524, 0.0], [0.0, 0.0, 46.022]], "sites_fractional": [["Ga", 0.9934, 0.4944, 0.6091], ["Ga", 0.1615, 0.8374, 0.6091], ["Ga", 0.0144, 0.0073, 0.6088], ["Ga", 0.1621, 0.3267, 0.6103], ["Ga", 0.3354, 0.6738, 0.6091], ["Ga", 0.3387, 0.1669, 0.6081], ["Ga", 0.5007, 0.502, 0.6122], ["Ga", 0.6722, 0.8375, 0.6101], ["Ga", 0.5032, 0.0019, 0.6109], ["Ga", 0.6664, 0.3319, 0.6089], ["Ga", 0.8335, 0.6656, 0.6083], ["Ga", 0.8312, 0.1613, 0.6103], ["N", 0.1614, 0.6663, 0.5964], ["N", 0.3351, 0.9977, 0.5959], ["N", 0.1775, 0.1712, 0.594], ["N", 0.3308, 0.5, 0.5983], ["N", 0.5056, 0.8379, 0.5956], ["N", 0.5003, 0.337, 0.596], ["N", 0.6662, 0.6672, 0.5969], ["N", 0.8425, 0.0013, 0.5959], ["N", 0.6685, 0.1668, 0.5953], ["N", 0.8293, 0.4977, 0.5945], ["N", 0.996, 0.8322, 0.5941], ["N", 0.9986, 0.3305, 0.5969], ["Ga", 0.1657, 0.6667, 0.5535], ["Ga", 0.3341, 0.9995, 0.5532], ["Ga", 0.1681, 0.1672, 0.5523], ["Ga", 0.3332, 0.4996, 0.5542], ["Ga", 0.5014, 0.835, 0.5534], ["Ga", 0.5001, 0.3344, 0.5534], ["Ga", 0.6665, 0.6668, 0.5539], ["Ga", 0.8346, 0.0001, 0.5535], ["Ga", 0.6668, 0.1665, 0.5533], ["Ga", 0.8324, 0.4995, 0.5527], ["Ga", 0.9993, 0.8332, 0.5524], ["Ga", 0.9995, 0.3326, 0.5536], ["N", 0.0, 0.5, 0.5393], ["N", 0.1667, 0.8333, 0.5393], ["N", 0.0, 0.0, 0.5393], ["N", 0.1667, 0.3333, 0.5393], ["N", 0.3333, 0.6667, 0.5393], ["N", 0.3333, 0.1667, 0.5393], ["N", 0.5, 0.5, 0.5393], ["N", 0.6667, 0.8333, 0.5393], ["N", 0.5, 0.0, 0.5393], ["N", 0.6667, 0.3333, 0.5393], ["N", 0.8333, 0.6667, 0.5393], ["N", 0.8333, 0.1667, 0.5393], ["Ga", 0.0, 0.5, 0.4968], ["Ga", 0.1667, 0.8333, 0.4968], ["Ga", 0.0, 0.0, 0.4968], ["Ga", 0.1667, 0.3333, 0.4968], ["Ga", 0.3333, 0.6667, 0.4968], ["Ga", 0.3333, 0.1667, 0.4968], ["Ga", 0.5, 0.5, 0.4968], ["Ga", 0.6667, 0.8333, 0.4968], ["Ga", 0.5, 0.0, 0.4968], ["Ga", 0.6667, 0.3333, 0.4968], ["Ga", 0.8333, 0.6667, 0.4968], ["Ga", 0.8333, 0.1667, 0.4968], ["N", 0.1667, 0.6667, 0.4829], ["N", 0.3333, 1.0, 0.4829], ["N", 0.1667, 0.1667, 0.4829], ["N", 0.3333, 0.5, 0.4829], ["N", 0.5, 0.8333, 0.4829], ["N", 0.5, 0.3333, 0.4829], ["N", 0.6667, 0.6667, 0.4829], ["N", 0.8333, 1.0, 0.4829], ["N", 0.6667, 0.1667, 0.4829], ["N", 0.8333, 0.5, 0.4829], ["N", 0.0, 0.8333, 0.4829], ["N", 1.0, 0.3333, 0.4829], ["Ga", 0.1667, 0.6667, 0.4404], ["Ga", 0.3333, 1.0, 0.4404], ["Ga", 0.1667, 0.1667, 0.4404], ["Ga", 0.3333, 0.5, 0.4404], ["Ga", 0.5, 0.8333, 0.4404], ["Ga", 0.5, 0.3333, 0.4404], ["Ga", 0.6667, 0.6667, 0.4404], ["Ga", 0.8333, 1.0, 0.4404], ["Ga", 0.6667, 0.1667, 0.4404], ["Ga", 0.8333, 0.5, 0.4404], ["Ga", 0.0, 0.8333, 0.4404], ["Ga", 1.0, 0.3333, 0.4404], ["N", 0.0, 0.5, 0.4264], ["N", 0.1667, 0.8333, 0.4264], ["N", 0.0, 0.0, 0.4264], ["N", 0.1667, 0.3333, 0.4264], ["N", 0.3333, 0.6667, 0.4264], ["N", 0.3333, 0.1667, 0.4264], ["N", 0.5, 0.5, 0.4264], ["N", 0.6667, 0.8333, 0.4264], ["N", 0.5, 0.0, 0.4264], ["N", 0.6667, 0.3333, 0.4264], ["N", 0.8333, 0.6667, 0.4264], ["N", 0.8333, 0.1667, 0.4264], ["Ga", 0.0, 0.5, 0.3839], ["Ga", 0.1667, 0.8333, 0.3839], ["Ga", 0.0, 0.0, 0.3839], ["Ga", 0.1667, 0.3333, 0.3839], ["Ga", 0.3333, 0.6667, 0.3839], ["Ga", 0.3333, 0.1667, 0.3839], ["Ga", 0.5, 0.5, 0.3839], ["Ga", 0.6667, 0.8333, 0.3839], ["Ga", 0.5, 0.0, 0.3839], ["Ga", 0.6667, 0.3333, 0.3839], ["Ga", 0.8333, 0.6667, 0.3839], ["Ga", 0.8333, 0.1667, 0.3839], ["N", 0.1667, 0.6667, 0.37], ["N", 0.3333, 1.0, 0.37], ["N", 0.1667, 0.1667, 0.37], ["N", 0.3333, 0.5, 0.37], ["N", 0.5, 0.8333, 0.37], ["N", 0.5, 0.3333, 0.37], ["N", 0.6667, 0.6667, 0.37], ["N", 0.8333, 1.0, 0.37], ["N", 0.6667, 0.1667, 0.37], ["N", 0.8333, 0.5, 0.37], ["N", 0.0, 0.8333, 0.37], ["N", 1.0, 0.3333, 0.37], ["H", 0.3333, 1.0, 0.3478], ["H", 0.1667, 0.1667, 0.3478], ["H", 0.3333, 0.5, 0.3478], ["H", 0.5, 0.8333, 0.3478], ["H", 0.6667, 0.6667, 0.3478], ["H", 0.6667, 0.1667, 0.3478], ["H", 0.8333, 0.5, 0.3478], ["H", 0.0, 0.8333, 0.3478], ["H", 1.0, 0.3333, 0.3478], ["Ga", 0.0011, 0.5005, 0.0003], ["Ga", 0.1653, 0.8361, 0.0011], ["Ga", 0.0005, 0.0025, 0.0031], ["Ga", 0.1666, 0.3329, 0.0006], ["Ga", 0.3261, 0.6658, 0.9981], ["Ga", 0.3332, 0.1687, 0.999], ["Ga", 0.4965, 0.499, 0.9992], ["Ga", 0.6673, 0.8334, 0.9989], ["Ga", 0.5034, 0.0049, 0.9987], ["Ga", 0.6672, 0.3327, 0.0006], ["Ga", 0.8329, 0.6673, 0.9998], ["Ga", 0.8311, 0.1668, 0.0005], ["N", 0.165, 0.6698, 0.0144], ["N", 0.3359, 0.0038, 0.0129], ["N", 0.1688, 0.1681, 0.0149], ["N", 0.3321, 0.5035, 0.0136], ["N", 0.4974, 0.833, 0.0113], ["N", 0.5008, 0.3346, 0.0135], ["N", 0.6629, 0.6639, 0.0133], ["N", 0.8309, 0.001, 0.0146], ["N", 0.6662, 0.167, 0.0155], ["N", 0.8341, 0.5008, 0.0133], ["N", 0.9992, 0.8337, 0.0151], ["N", 0.0, 0.332, 0.0138], ["Ga", 0.1668, 0.6671, 0.0563], ["Ga", 0.3345, 0.0013, 0.0557], ["Ga", 0.1676, 0.1672, 0.0567], ["Ga", 0.3335, 0.5011, 0.0559], ["Ga", 0.4995, 0.8332, 0.055], ["Ga", 0.5002, 0.3336, 0.0559], ["Ga", 0.6659, 0.666, 0.0558], ["Ga", 0.8324, 0.0002, 0.0565], ["Ga", 0.6665, 0.1665, 0.0568], ["Ga", 0.8335, 0.5002, 0.056], ["Ga", 0.9998, 0.8328, 0.0568], ["Ga", 1.0, 0.3328, 0.0562], ["N", 0.0, 0.5, 0.0703], ["N", 0.1667, 0.8333, 0.0703], ["N", 0.0, 0.0, 0.0703], ["N", 0.1667, 0.3333, 0.0703], ["N", 0.3333, 0.6667, 0.0703], ["N", 0.3333, 0.1667, 0.0703], ["N", 0.5, 0.5, 0.0703], ["N", 0.6667, 0.8333, 0.0703], ["N", 0.5, 0.0, 0.0703], ["N", 0.6667, 0.3333, 0.0703], ["N", 0.8333, 0.6667, 0.0703], ["N", 0.8333, 0.1667, 0.0703], ["Ga", 0.0, 0.5, 0.1129], ["Ga", 0.1667, 0.8333, 0.1129], ["Ga", 0.0, 0.0, 0.1129], ["Ga", 0.1667, 0.3333, 0.1129], ["Ga", 0.3333, 0.6667, 0.1129], ["Ga", 0.3333, 0.1667, 0.1129], ["Ga", 0.5, 0.5, 0.1129], ["Ga", 0.6667, 0.8333, 0.1129], ["Ga", 0.5, 0.0, 0.1129], ["Ga", 0.6667, 0.3333, 0.1129], ["Ga", 0.8333, 0.6667, 0.1129], ["Ga", 0.8333, 0.1667, 0.1129], ["N", 0.1667, 0.6667, 0.1268], ["N", 0.3333, 1.0, 0.1268], ["N", 0.1667, 0.1667, 0.1268], ["N", 0.3333, 0.5, 0.1268], ["N", 0.5, 0.8333, 0.1268], ["N", 0.5, 0.3333, 0.1268], ["N", 0.6667, 0.6667, 0.1268], ["N", 0.8333, 1.0, 0.1268], ["N", 0.6667, 0.1667, 0.1268], ["N", 0.8333, 0.5, 0.1268], ["N", 0.0, 0.8333, 0.1268], ["N", 1.0, 0.3333, 0.1268], ["Ga", 0.1667, 0.6667, 0.1693], ["Ga", 0.3333, 1.0, 0.1693], ["Ga", 0.1667, 0.1667, 0.1693], ["Ga", 0.3333, 0.5, 0.1693], ["Ga", 0.5, 0.8333, 0.1693], ["Ga", 0.5, 0.3333, 0.1693], ["Ga", 0.6667, 0.6667, 0.1693], ["Ga", 0.8333, 1.0, 0.1693], ["Ga", 0.6667, 0.1667, 0.1693], ["Ga", 0.8333, 0.5, 0.1693], ["Ga", 0.0, 0.8333, 0.1693], ["Ga", 1.0, 0.3333, 0.1693], ["N", 0.0, 0.5, 0.1832], ["N", 0.1667, 0.8333, 0.1832], ["N", 0.0, 0.0, 0.1832], ["N", 0.1667, 0.3333, 0.1832], ["N", 0.3333, 0.6667, 0.1832], ["N", 0.3333, 0.1667, 0.1832], ["N", 0.5, 0.5, 0.1832], ["N", 0.6667, 0.8333, 0.1832], ["N", 0.5, 0.0, 0.1832], ["N", 0.6667, 0.3333, 0.1832], ["N", 0.8333, 0.6667, 0.1832], ["N", 0.8333, 0.1667, 0.1832], ["Ga", 0.0, 0.5, 0.2257], ["Ga", 0.1667, 0.8333, 0.2257], ["Ga", 0.0, 0.0, 0.2257], ["Ga", 0.1667, 0.3333, 0.2257], ["Ga", 0.3333, 0.6667, 0.2257], ["Ga", 0.3333, 0.1667, 0.2257], ["Ga", 0.5, 0.5, 0.2257], ["Ga", 0.6667, 0.8333, 0.2257], ["Ga", 0.5, 0.0, 0.2257], ["Ga", 0.6667, 0.3333, 0.2257], ["Ga", 0.8333, 0.6667, 0.2257], ["Ga", 0.8333, 0.1667, 0.2257], ["N", 0.1667, 0.6667, 0.2396], ["N", 0.3333, 1.0, 0.2396], ["N", 0.1667, 0.1667, 0.2396], ["N", 0.3333, 0.5, 0.2396], ["N", 0.5, 0.8333, 0.2396], ["N", 0.5, 0.3333, 0.2396], ["N", 0.6667, 0.6667, 0.2396], ["N", 0.8333, 1.0, 0.2396], ["N", 0.6667, 0.1667, 0.2396], ["N", 0.8333, 0.5, 0.2396], ["N", 0.0, 0.8333, 0.2396], ["N", 1.0, 0.3333, 0.2396], ["H", 0.3333, 1.0, 0.2618], ["H", 0.1667, 0.1667, 0.2618], ["H", 0.3333, 0.5, 0.2618], ["H", 0.5, 0.8333, 0.2618], ["H", 0.6667, 0.6667, 0.2618], ["H", 0.6667, 0.1667, 0.2618], ["H", 0.8333, 0.5, 0.2618], ["H", 0.0, 0.8333, 0.2618], ["H", 1.0, 0.3333, 0.2618], ["O", 0.3324, 0.2022, 0.9591], ["Ta", 0.1727, 0.8107, 0.821], ["P", 0.2347, 0.6653, 0.6653], ["O", 0.0397, 0.1912, 0.8927], ["Ta", 0.2121, 0.4584, 0.7025], ["O", 0.7903, 0.0813, 0.8724], ["O", 0.6773, 0.31, 0.961], ["O", 0.6724, 0.9926, 0.6953], ["O", 0.9201, 0.4653, 0.6476], ["O", 0.9523, 0.9892, 0.8598], ["O", 0.7774, 0.3841, 0.7225], ["O", 0.616, 0.3198, 0.8673], ["O", 0.3099, 0.4248, 0.7894], ["O", 0.6883, 0.1916, 0.9159], ["O", 0.2345, 0.4141, 0.7392], ["O", 0.0602, 0.258, 0.6927], ["O", 0.5176, 0.5285, 0.6515], ["O", 0.2091, 0.1009, 0.8742], ["P", 0.3259, 0.3318, 0.9486], ["O", 0.6185, 0.1242, 0.834], ["O", 0.7046, 0.8361, 0.9603], ["O", 0.6798, 0.8649, 0.6493], ["O", 0.8794, 0.0564, 0.7989], ["Ta", 0.8646, 0.8542, 0.9423], ["P", 0.9467, 0.5993, 0.6628], ["O", 0.5201, 0.1942, 0.6964], ["O", 0.7307, 0.1706, 0.7855], ["P", 0.2906, 0.337, 0.7613], ["P", 0.5624, 0.3765, 0.8426], ["O", 0.782, 0.8094, 0.8239], ["O", 0.1291, 0.9545, 0.6398], ["P", 0.3475, 0.8821, 0.8851], ["O", 0.3402, 0.0119, 0.8095], ["O", 0.4838, 0.0235, 0.881], ["O", 0.2814, 0.9249, 0.9126], ["O", 0.5635, 0.5984, 0.7896], ["P", 0.7631, 0.8934, 0.7984], ["O", 0.0232, 0.4912, 0.9614], ["Ta", 0.5234, 0.1118, 0.7971], ["O", 0.8032, 0.8193, 0.7739], ["P", 0.6765, 0.1787, 0.9489], ["O", 0.2604, 0.9391, 0.6851], ["O", 0.5403, 0.2202, 0.7613], ["O", 0.0267, 0.848, 0.9185], ["P", 0.2212, 0.022, 0.6675], ["O", 0.3189, 0.3317, 0.9149], ["Ta", 0.6071, 0.3796, 0.7398], ["O", 0.357, 0.1566, 0.6519], ["P", 0.9062, 0.059, 0.8843], ["O", 0.189, 0.5142, 0.6555], ["O", 0.2122, 0.7635, 0.7815], ["Ta", 0.0293, 0.4254, 0.8438], ["O", 0.4315, 0.3754, 0.8564], ["O", 0.0726, 0.18, 0.6417], ["O", 0.847, 0.6935, 0.9606], ["O", 0.6791, 0.5231, 0.8335], ["P", 0.8784, 0.1939, 0.7857], ["O", 0.5127, 0.0524, 0.65], ["O", 0.957, 0.2422, 0.7587], ["O", 0.5742, 0.4674, 0.6998], ["O", 0.1436, 0.0861, 0.6847], ["P", 0.9338, 0.4949, 0.7236], ["O", 0.3843, 0.6724, 0.7779], ["P", 0.1451, 0.8301, 0.9299], ["O", 0.1942, 0.3264, 0.9611], ["O", 0.2376, 0.8614, 0.8612], ["O", 0.4272, 0.5911, 0.6971], ["O", 0.109, 0.6768, 0.9249], ["P", 0.1489, 0.5669, 0.9402], ["O", 0.6252, 0.8807, 0.7988], ["O", 0.9894, 0.586, 0.7485], ["O", 0.4648, 0.9364, 0.7732], ["P", 0.1081, 0.0553, 0.8479], ["O", 0.0246, 0.4431, 0.709], ["O", 0.9941, 0.9995, 0.9634], ["O", 0.1978, 0.1876, 0.7637], ["O", 0.5221, 0.2841, 0.8158], ["O", 0.2511, 0.6678, 0.6976], ["P", 0.7445, 0.9974, 0.6689], ["O", 0.9588, 0.7063, 0.8063], ["O", 0.962, 0.3049, 0.8116], ["O", 0.2834, 0.6559, 0.9588], ["P", 0.5236, 0.1811, 0.665], ["O", 0.6233, 0.314, 0.6482], ["P", 0.0435, 0.141, 0.6744], ["O", 0.0995, 0.9454, 0.8278], ["O", 0.8423, 0.9466, 0.9075], ["O", 0.8029, 0.1694, 0.9608], ["O", 0.3133, 0.361, 0.6825], ["O", 0.4358, 0.3866, 0.7478], ["Ta", 0.7764, 0.6581, 0.7994], ["O", 0.3586, 0.8028, 0.8213], ["O", 0.3644, 0.7626, 0.8914], ["O", 0.4584, 0.4655, 0.9591], ["Ta", 0.2471, 0.3025, 0.875], ["O", 0.4013, 0.5939, 0.8304], ["O", 0.7961, 0.1299, 0.6492], ["Ta", 0.6731, 0.177, 0.8719], ["O", 0.7154, 0.5156, 0.7657], ["O", 0.1795, 0.8696, 0.9616], ["P", 0.4274, 0.5813, 0.8], ["O", 0.1551, 0.4804, 0.9171], ["O", 0.8692, 0.3478, 0.8657], ["P", 0.4668, 0.4876, 0.6834], ["O", 0.3533, 0.7641, 0.6454], ["O", 0.1127, 0.701, 0.6562], ["O", 0.0884, 0.608, 0.8351], ["O", 0.9259, 0.5959, 0.6951], ["O", 0.1493, 0.2005, 0.8361], ["O", 0.1804, 0.4182, 0.8617], ["P", 0.3652, 0.7976, 0.7882], ["O", 0.8991, 0.0077, 0.6763], ["O", 0.8759, 0.6703, 0.6479], ["O", 0.5399, 0.0467, 0.9591]]}, "definitions": "The barrier for holes is the channel's valence edge less the insulator's, and that for electrons is the insulator's conduction edge less the channel's. By our own rule, the glass's valence edge passes over one filled level for every 20 anions, which in oxides usually puts it 0.2 to 0.7 eV under the highest, and with nitrogen can put it further. Its conduction edge passes over up to as many empty levels that are spread over fewer than ten atoms.", "run_times": ["r²SCAN and HSE06 on the channel's crystal (4 atoms): 11 s on 16 vCPUs (Intel Xeon).", "melt, quench and vibrations of the glass with PET-MAD, 6 runs (105 atoms): 1,469 to 3,062 s each on 4 vCPUs (AMD EPYC, Intel Xeon).", "r²SCAN relaxation of the glass in the DFT code, 6 runs (105 atoms): 200 to 850 s each on 16 vCPUs (AMD EPYC, Intel Xeon).", "levels of the glass in the DFT code, once with HSE06 and twice with dielectric-dependent PBE0, 6 runs (105 atoms): 244 to 574 s each on 16 vCPUs (AMD EPYC, Intel Xeon).", "melt and quench of the insulator on the channel with PET-MAD, 10 runs (282 atoms): 712 to 2,205 s each on 16 vCPUs (AMD EPYC, Intel Xeon).", "r²SCAN relaxation of the stack in the DFT code, 10 runs (372 atoms): 565 to 1,370 s each on 16 vCPUs (AMD EPYC, Intel Xeon)."]}